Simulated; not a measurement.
{"fragment": "NH", "formula": "HN", "covered_by": "AlCl*, 6 in the cell, or 6.6 a nm²", "face": "CoAl(110)", "about": "Part of a network of reactions for the thermal atomic layer deposition of CoAl on itself. The slab was cut from the crystal at rev-vdW-DF2's lattice (a = 2.839 Å), and is 6.2 Å thick, with its lowest 50% of atoms held and Al and Co outermost. It's the face that NiAl and RhAl have lowest in rev-vdW-DF2, and its surface energy is 5% above that of CoAl's own lowest, (210), at the middle of the film's range of chemical potentials. In rev-vdW-DF2's tests of this slab with Cl, CO and an adatom, a finer k-mesh than the energies' moved an energy of adsorption by up to 0.02 eV (0.8%), a wider cell (where the site was the same) by 0.006 eV (0.3%), and more held layers by 0.04 eV (1.9%), where the percentages are of those energies' mean size. The clean slab has no moment in rev-vdW-DF2, but r²SCAN+rVV10 has a magnetic state that is 41 meV an atom lower, which isn't used.", "method": "Plane-wave PAW DFT in our DFT code. rev-vdW-DF2 made the structures and vibrations, from starts that learned potentials proposed, and r²SCAN+rVV10, optB88-vdW and RPBE are single points on those structures. optB88-vdW is close kin to rev-vdW-DF2, so their agreement shows little. RPBE has no dispersion, so it binds large fragments too weakly, to the slab and to each other. A star marks what is adsorbed. Energies are electronic, with no zero-point energy unless they say so. PET-MAD ran with D3 dispersion. The slab is Al32Co32, with its lowest 32 atoms held, in a cell of 0.91 nm² by 22.5 Å, with a dipole correction. Its k-mesh is 2×2 shifted for structures and 3×3 shifted for energies, which are extrapolated from a Gaussian smearing of 0.2 eV. Each energy had a search for lower electronic states. rev-vdW-DF2's also tested for a magnet, and the other methods have spin only where it found one. In a bond or a structure the slab's atoms are marked (s) and the layer's (l), and z is from the slab's highest atom under the layer alone. Atoms count as bonded within 1.22 times the sum of their covalent radii plus 0.1 Å, and hollows of different stacking aren't told apart. Wavenumbers are with the slab held still, so by the reduced mass the stretch of a bond to one of its atoms is too low, by up to about half where that atom is much the lighter. The layer is held still too, so the stretch of a heavy atom's bond to one of its light atoms can be several times too low. The layer's copies are spectators, and whatever the equation names is added to them. Every structure has that same count, which stay whole on the slab but are arranged anew, and its energy is taken against the layer alone, as its own search arranged it, which needn't be the lowest way. What is added can squeeze the spectators into the rest of a small cell, which can cost more than on a wide face at this coverage. Only a metal atom that is added, bare or in a complex, may bond to spectators, and not if one of its ligands is their like. Any other bond to one counts as another species, and so as another step. Whether such a layer would form, or last at a process's temperature, isn't tested here.", "the_layer_alone_in_rev-vdW-DF2": {"copies_by_their_bonds": {"Al to 2 Al and 2 Co": 6}, "contacts_of_bonding_length_between_copies": {"Al–Cl": 6, "Al–Al": 4}}, "known_errors": ["Against 9 binding energies of H, O and small molecules on Ru, Rh and Ir, derived from measurements, the mean absolute error was 0.33 eV (29% of the mean size) in rev-vdW-DF2, 0.49 (43%) in r²SCAN+rVV10, 0.33 (29%) in optB88-vdW and 0.29 (25%) in RPBE. In rev-vdW-DF2, all of them were too strong. RPBE's error is mostly that of NH₃ and two alkanes, which it binds too weakly or not at all. In rev-vdW-DF2, 7 differences between them of over 0.2 eV (0.61 on average) were 25% off, and 100% had the right sign. So rev-vdW-DF2 missed our pass mark (0.2 eV and 25%, with differences under 50% off and 85% right in sign). Trends between faces are barely tested. No measured case had a halogen, a precursor or a large ligand, or was on Mo or a compound.", "That check is of clean faces. Among spectators only two values were checked, water's binding among O on Ru and CO's barrier to burning among O on Rh (with 0.44 of a layer, against the measured 0.5), and the mean absolute error was 0.18 eV (20% of the mean size) in rev-vdW-DF2, 0.33 (37%) in r²SCAN+rVV10, 0.18 (21%) in optB88-vdW and 0.27 (30%) in RPBE. These are too few for a pass.", "A lower arrangement may exist. A fragment that is no step's reactant has seldom had such a start.", "Of 161 random states and tops on covered faces, a search twice as long from another seed found one lower by over 0.1 eV for 29 (18%), by 1.12 eV at most, and only a higher one for 25. It found one for 1 of the 2 that had none.", "In 14 random cases with no spin in the narrower cells, VASP's r²SCAN+rVV10 gave the saddles' heights over their two ends within 0.008 eV of this program's on average (1.0% of their mean size), and 0.04 eV at worst."], "search": "The learned potential PET-MAD relaxed 72 starts, and then 32 changes to the lowest. Some were set aside, as it bonded to a spectator (33 starts); a spectator broke up (8 starts); a spectator rose out of contact with the slab (2 starts). Another learned potential relaxed the lowest again. DFT relaxed 4 of the proposed structures.", "reaction": "NH3(g) → NH* + H2(g)", "its_energy_eV": {"covered": {"rev-vdW-DF2": -0.19, "r²SCAN+rVV10": -0.23, "optB88-vdW": -0.24, "RPBE": 0.41, "range": "0.65 eV, 243% of their mean size (0.05 eV without RPBE)", "signs": "differ, but only by RPBE's"}, "clean": {"rev-vdW-DF2": -0.51, "r²SCAN+rVV10": -0.53, "optB88-vdW": -0.55, "RPBE": 0.03}}, "rise_from_the_clean_face_eV": {"rev-vdW-DF2": 0.31, "r²SCAN+rVV10": 0.3, "optB88-vdW": 0.31, "RPBE": 0.38, "range": "0.08 eV, 25% of their mean size (0.01 eV without RPBE)", "signs": "agree"}, "in_rev-vdW-DF2": {"bonded": "N to 1 Al and 2 Co", "bonded_on_the_clean_face": "N to 1 Al and 2 Co", "bonds_to_the_slab_Å": {"N1–Al(s)": [1.84], "N1–Co(s)": [1.93, 1.96]}, "own_bonds_Å": {"N1–H2": 1.02}, "bader_charge_e": -1.06, "bader_charges_e": {"N1": -1.43, "H2": 0.37}, "work_function_eV": {"the_layer_alone": 4.66, "with_it": 4.54}, "wavenumbers_cm-1": "359 454 562 696 794 3423", "to_the_nearest_spectators_Å": ["N1–Al(l) 3.01", "N1–Cl(l) 3.46", "N1–Al(l) 3.67"], "structure_Å": "N1 0.00 0.00 1.09; H2 0.07 -0.17 2.09; Al(s) -1.17 0.84 -0.05; Co(s) 1.42 0.68 -0.09; Co(s) -0.09 -1.47 -0.15; Al(l) 2.23 1.89 1.78; Cl(l) 0.60 2.65 3.24; Al(l) -2.92 2.10 1.85"}, "run_times": ["a search for a fragment's layers with the learned potential PET-MAD (84 atoms): 1,362 s on 16 vCPUs (AMD EPYC).", "anneals by molecular dynamics, and relaxations with a learned potential, and not DFT (76 atoms): 79 s on one shared H100.", "relaxations with a learned potential, and not DFT, 2 runs (76 to 78 atoms): 1 to 2 s each on one shared H100.", "rev-vdW-DF2 relaxation of a slab in our DFT code, 9 runs (76 to 78 atoms): 32 to 80 s each on 16 vCPUs (AMD EPYC, Intel Xeon).", "rev-vdW-DF2 single point on a slab in our DFT code, with a search for lower electronic states, 3 runs (76 to 78 atoms): 43 to 971 s each on 16 vCPUs (AMD EPYC, Intel Xeon).", "a search for a fragment's poses with the learned potential PET-MAD (66 atoms): 89 s on 16 vCPUs (AMD EPYC).", "a search for a fragment's poses among spectators with the learned potential PET-MAD (78 atoms): 469 s on 16 vCPUs (Intel Xeon).", "r²SCAN+rVV10 single point on a slab in our DFT code, with a search for lower electronic states, 2 runs (76 to 78 atoms): 124 to 193 s each on 16 vCPUs (AMD EPYC, Intel Xeon).", "optB88-vdW single point on a slab in our DFT code, with a search for lower electronic states, 2 runs (76 to 78 atoms): 50 to 55 s each on 16 vCPUs (AMD EPYC, Intel Xeon).", "RPBE single point on a slab in our DFT code, with a search for lower electronic states, 2 runs (76 to 78 atoms): 31 to 39 s each on 16 vCPUs (AMD EPYC, Intel Xeon).", "rev-vdW-DF2 force constants of an adsorbate by finite differences in our DFT code (78 atoms): 139 s on 16 vCPUs (AMD EPYC)."]}